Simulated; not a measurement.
{"formula": "Bi3O3(PO4)", "space_group": "C2/m", "property": "electric field gradients and quadrupole couplings", "method": {"name": "r²SCAN", "program": "dft", "known_error": "In our tests on 74 crystals, 83 quadrupole couplings of various elements lay typically 10% from the measured ones, and within 25% four times in five, though small ones can be far off."}, "notes": ["The gradients are for atoms at rest. Vzz is the tensor's principal value of largest size. A coupling is the size of eQVzz/h, for the isotope's tabulated quadrupole moment Q (Stone, IAEA, INDC(NDS)-0833, 2021, and for Bi arXiv:2503.19488). A site's number counts its element's sites in the structure's order. The gradients are calculated with harder PAW data than usual, which can change the gradients at elements other than Bi by about a tenth.", "Spin–orbit coupling is left out, which can move the gradients at and beside Bi. In our tests it moved some heavy elements' by next to nothing, and Bi's in Bi₂Se₃ by over half.", "The remaining notes are on the crystal's structure and ground state.", "With spin–orbit coupling a gap in r²SCAN is usually too narrow, so it needn't be nearer the real one than the gap without."], "caution": "Some of these results are doubtful; see the notes after them.", "structure": {"cell": {"a": 12.803, "b": 13.483, "c": 11.868, "beta": 108.93}, "sites": [["Bi", "4g", 0, 0.1723, 0], ["Bi", "8j", 0.0027, 0.1663, 0.3129], ["Bi", "8j", 0.1492, 0.3383, 0.5539], ["Bi", "8j", 0.1755, 0.3432, 0.2305], ["Bi", "8j", 0.1738, 0.3464, 0.8944], ["P", "4i", 0.178, 0, 0.8761], ["P", "4i", 0.162, 0, 0.2582], ["P", "4i", 0.4798, 0, 0.6753], ["O", "4h", 0, 0.2332, 0.5], ["O", "4i", 0.1077, 0, 0.3573], ["O", "4i", 0.173, 0, 0.7448], ["O", "4i", 0.2998, 0, 0.9599], ["O", "4i", 0.2883, 0, 0.3136], ["O", "4i", 0.3527, 0, 0.6405], ["O", "4i", 0.4643, 0, 0.1893], ["O", "8j", -0.0043, 0.2752, 0.1632], ["O", "8j", 0.0091, 0.4039, 0.6207], ["O", "8j", 0.1227, 0.0955, 0.9002], ["O", "8j", 0.1267, 0.0956, 0.1841], ["O", "8j", 0.1688, 0.2483, 0.7208], ["O", "8j", 0.169, 0.2663, 0.0556], ["O", "8j", 0.1644, 0.2492, 0.3812]], "relaxed_in": "r²SCAN", "starting_structure": "a calculated one from the Alexandria database"}, "values": {"sites": {"Bi1": {"Vzz_1e21_V_per_m2": -4.88, "asymmetry": 0.7, "Vzz_axis": "along b", "isotope": "209Bi", "quadrupole_coupling_size_MHz": 49.8, "highest_NQR_line_MHz": 7.96}, "Bi2": {"Vzz_1e21_V_per_m2": -22.1, "asymmetry": 0.76, "Vzz_axis": "at 35° to its shortest bond (to O)", "isotope": "209Bi", "quadrupole_coupling_size_MHz": 226, "highest_NQR_line_MHz": 35.8}, "Bi3": {"Vzz_1e21_V_per_m2": -26.2, "asymmetry": 0.7, "Vzz_axis": "at 43° to its shortest bond (to O)", "isotope": "209Bi", "quadrupole_coupling_size_MHz": 267, "highest_NQR_line_MHz": 42.7}, "Bi4": {"Vzz_1e21_V_per_m2": -20.8, "asymmetry": 0.92, "Vzz_axis": "at 33° to its shortest bond (to O)", "isotope": "209Bi", "quadrupole_coupling_size_MHz": 212, "highest_NQR_line_MHz": 32.8}, "Bi5": {"Vzz_1e21_V_per_m2": -34.1, "asymmetry": 0.53, "Vzz_axis": "at 26° to its shortest bond (to O)", "isotope": "209Bi", "quadrupole_coupling_size_MHz": 348, "highest_NQR_line_MHz": 56.6}, "P1": {"Vzz_1e21_V_per_m2": 0.68, "asymmetry": 0.96}, "P2": {"Vzz_1e21_V_per_m2": -0.81, "asymmetry": 0.59}, "P3": {"Vzz_1e21_V_per_m2": -1.73, "asymmetry": 0.09}, "O1": {"Vzz_1e21_V_per_m2": 2.02, "asymmetry": 0.18, "isotope": "17O", "quadrupole_coupling_size_MHz": 1.25, "highest_NQR_line_MHz": 0.373}, "O2": {"Vzz_1e21_V_per_m2": 6.67, "asymmetry": 0.48, "isotope": "17O", "quadrupole_coupling_size_MHz": 4.13, "highest_NQR_line_MHz": 1.19}, "O3": {"Vzz_1e21_V_per_m2": 6.36, "asymmetry": 0.24, "isotope": "17O", "quadrupole_coupling_size_MHz": 3.93, "highest_NQR_line_MHz": 1.17}, "O4": {"Vzz_1e21_V_per_m2": 6.54, "asymmetry": 0.21, "isotope": "17O", "quadrupole_coupling_size_MHz": 4.05, "highest_NQR_line_MHz": 1.2}, "O5": {"Vzz_1e21_V_per_m2": 6.36, "asymmetry": 0.32, "isotope": "17O", "quadrupole_coupling_size_MHz": 3.94, "highest_NQR_line_MHz": 1.16}, "O6": {"Vzz_1e21_V_per_m2": 6.35, "asymmetry": 0.27, "isotope": "17O", "quadrupole_coupling_size_MHz": 3.93, "highest_NQR_line_MHz": 1.16}, "O7": {"Vzz_1e21_V_per_m2": 7.22, "asymmetry": 0.2, "isotope": "17O", "quadrupole_coupling_size_MHz": 4.47, "highest_NQR_line_MHz": 1.33}, "O8": {"Vzz_1e21_V_per_m2": -3.31, "asymmetry": 0.73, "isotope": "17O", "quadrupole_coupling_size_MHz": 2.05, "highest_NQR_line_MHz": 0.567}, "O9": {"Vzz_1e21_V_per_m2": 8.53, "asymmetry": 0.26, "isotope": "17O", "quadrupole_coupling_size_MHz": 5.28, "highest_NQR_line_MHz": 1.56}, "O10": {"Vzz_1e21_V_per_m2": 7.72, "asymmetry": 0.21, "isotope": "17O", "quadrupole_coupling_size_MHz": 4.78, "highest_NQR_line_MHz": 1.42}, "O11": {"Vzz_1e21_V_per_m2": 8.0, "asymmetry": 0.27, "isotope": "17O", "quadrupole_coupling_size_MHz": 4.95, "highest_NQR_line_MHz": 1.46}, "O12": {"Vzz_1e21_V_per_m2": -2.3, "asymmetry": 0.46, "isotope": "17O", "quadrupole_coupling_size_MHz": 1.42, "highest_NQR_line_MHz": 0.411}, "O13": {"Vzz_1e21_V_per_m2": 3.46, "asymmetry": 0.36, "isotope": "17O", "quadrupole_coupling_size_MHz": 2.14, "highest_NQR_line_MHz": 0.627}, "O14": {"Vzz_1e21_V_per_m2": -3.68, "asymmetry": 0.81, "isotope": "17O", "quadrupole_coupling_size_MHz": 2.28, "highest_NQR_line_MHz": 0.622}}}, "ground_state": {"method": "r²SCAN", "program": "dft", "energy_above_hull_meV_per_atom": 0, "magnetic_order": "none"}, "notes_on_the_results": {"notes": ["By Löwdin's projections, Bi2's p orbital along the axis of Vzz holds 0.55 electrons, and the two across it 0.50 each on average; Bi3's p orbital along the axis of Vzz holds 0.56 electrons, and the two across it 0.50 each on average; Bi5's p orbital along the axis of Vzz holds 0.56 electrons, and the two across it 0.49 each on average. These counts move charge from anions to cations, so they compare only between sites with like neighbours, and to about 0.03 electron. In our tests an imbalance of under 0.2 electron followed the gradient poorly.", "Where the asymmetry is near 1, Vzz's sign and axis say little.", "The remaining notes are on the crystal's structure and ground state.", "The crystal's relaxation moved far from the starting structure.", "The ground state's band edges weren't searched for again with spin–orbit coupling, so its gap with that may be too wide.", "Without spin–orbit coupling, a wide gap in r²SCAN of an oxide of Bi is typically within about 10% of the measured edge of absorption."]}, "run_times": {"this_property": ["r²SCAN single point with electric field gradients (66 atoms, 45 k-points, 800 eV cutoff): 3.4 min on 16 vCPUs (Intel Xeon).", "r²SCAN single point (66 atoms, 45 k-points): 66 s on 16 vCPUs (Intel Xeon).", "Together these used 71 vCPU-minutes."]}}